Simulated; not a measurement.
{"formula": "CaGaN", "space_group": "P4/nmm", "property": "surface energy and work function", "of": {"face": "(0 0 1)", "termination": "Ca, with N at 0.18 Å beneath it as cut"}, "method": {"name": "r²SCAN on a slab", "program": "dft", "known_error": "In our r²SCAN tests, work functions were 0.2 eV too low on average and up to 0.7 (37 faces of 16 crystals), and five elements' mean surface energies within 21% of measurement; compounds' are untested."}, "notes": ["The surface stress is rough: in our test on one face of a metal, it went from 0.8 to 1.9 N/m with the mesh and the thickness.", "The cut breaks 15.8 Ca–N (2.41 Å) bonds per nm², for the two new faces together.", "The slab is bare and stoichiometric. A learned potential (PET-OMat) chose its cut and starting positions, from which r²SCAN relaxed it. A reconstruction may have been missed, and no other thickness was tried."], "structure": {"origin_choice": 2, "cell": {"a": 3.562, "c": 7.503}, "sites": [["Ca", "2c", 0.25, 0.25, 0.1488], ["Ga", "2c", 0.25, 0.25, 0.5822], ["N", "2c", 0.25, 0.25, 0.8276]], "relaxed_in": "r²SCAN", "starting_structure": "a measured one from the Crystallography Open Database", "slab": {"atoms": 12, "thickness_A": 15.0, "surface_cell": {"a": 3.56, "b": 3.56, "gamma": 90.0}}}, "values": {"surface_energy_J_per_m2": 0.91, "work_function_eV": 1.94, "tensile_surface_stress_averaged_over_directions_N_per_m": 2.4, "outer_atoms_move_out_from_slab_middle_A": {"Ca": -0.01}}, "ground_state": {"method": "r²SCAN", "program": "dft", "energy_above_hull_meV_per_atom": 0, "magnetic_order": "none"}, "run_times": {"this_property": ["The learned potential PET-OMat, first guess at the structure, which DFT may not use (6 atoms): 13 s on 4 vCPUs (AMD EPYC).", "The learned potential PET-OMat, screening and relaxations of candidate slabs, 3 runs (at most 112 atoms): from 22 s (1 face) to 2.7 min (14 faces) on 16 vCPUs, summing to 3.7 min.", "r²SCAN relaxation in a fixed cell, 4 runs (cell with vacuum): from 7 s (12 atoms, 121 k-points, 4 steps) to 83 s (48 atoms, 30 k-points, 4 steps) on 16 vCPUs (AMD EPYC), summing to 2.3 min.", "r²SCAN single point, 4 runs: from 14 s (12 atoms, 1,216 k-points) to 1.7 min (48 atoms, 64 k-points, cell with vacuum) on 16 vCPUs (AMD EPYC), summing to 2.9 min.", "r²SCAN single point, 4 runs: from 20 s (12 atoms, 256 k-points, cell with vacuum) to 46 s (6 atoms, 2,288 k-points) on 4 vCPUs (AMD EPYC), summing to 2.1 min.", "Together these used 2.5 vCPU-hours.", "These runs were for 4 cuts of its faces together."]}}